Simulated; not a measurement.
{"formula": "K2PuZrS4", "space_group": "P2/m", "property": "electric field gradients and quadrupole couplings", "method": {"name": "r²SCAN", "program": "dft", "known_error": "In our tests on 74 crystals, none a known magnet or with a U, 83 quadrupole couplings lay typically 10% from the measured ones, but small ones can be far off, and in four salts with nearly degenerate d orbitals Fe's Mössbauer splittings were mostly 1.6 to 3 times too large."}, "notes": ["The gradients are for atoms at rest. Vzz is the tensor's principal value of largest size. A coupling is the size of eQVzz/h, for the isotope's tabulated quadrupole moment Q (Stone, IAEA, INDC(NDS)-0833, 2021). A site's number counts its element's sites in the structure's order.", "Spin–orbit coupling is left out, which can move the gradients at and beside Pu. In our tests it moved some heavy elements' by next to nothing, and Bi's in Bi₂Se₃ by over half.", "The gradients are those of the magnetic state, whose order, uneven filling of the orbitals or slight distortion can give a site a gradient or an asymmetry that the structure's symmetry forbids. Where it makes a site's atoms differ, the largest is given. An NQR line leaves out the hyperfine field of that order, which would split it.", "The remaining notes are on the crystal's structure and ground state.", "A partly filled 5f shell has several states in r²SCAN, and a calculation can end in one that is up to 0.1 eV per atom above the lowest, with another gap and another ranking of the magnetic orders. In our tests, r²SCAN's volumes for metals with moments on plutonium ran from 6% too small to 10% too large.", "The ground state's moments on plutonium are the spins alone, without the orbital moments that spin–orbit coupling brings. The real moments on plutonium, and their order, may be quite different, and in many such metals they vanish.", "DFT can miss strong correlation in the 5f bands of plutonium, so the real states at the Fermi level may be quite different.", "r²SCAN can give a metal moments that are too large, or that the real one lacks, and can choose the wrong order."], "caution": "Some of these results are doubtful; see the notes after them.", "structure": {"cell": {"a": 6.946, "b": 3.936, "c": 7.658, "beta": 107.08}, "sites": [["K", "1a", 0, 0, 0], ["K", "1e", 0.5, 0.5, 0], ["Pu", "1f", 0, 0.5, 0.5], ["Zr", "1g", 0.5, 0, 0.5], ["S", "2m", 0.255, 0, 0.7045], ["S", "2n", 0.2836, 0.5, 0.3013]], "relaxed_in": "r²SCAN", "starting_structure": "a calculated one from the Alexandria database"}, "values": {"sites": {"K1": {"Vzz_1e21_V_per_m2": -1.76, "asymmetry": 0.37, "Vzz_axis": "at 44° to its shortest bond (to S)", "isotope": "39K", "quadrupole_coupling_size_MHz": 2.57, "highest_NQR_line_MHz": 1.31}, "K2": {"Vzz_1e21_V_per_m2": -2.38, "asymmetry": 0.23, "Vzz_axis": "at 45° to its shortest bond (to S)", "isotope": "39K", "quadrupole_coupling_size_MHz": 3.47, "highest_NQR_line_MHz": 1.75}, "Pu": {"Vzz_1e21_V_per_m2": null}, "Zr": {"Vzz_1e21_V_per_m2": -2.48, "asymmetry": 0.25, "isotope": "91Zr", "quadrupole_coupling_size_MHz": 10.6, "highest_NQR_line_MHz": 3.13}, "S1": {"Vzz_1e21_V_per_m2": 2.29, "asymmetry": 0.22, "isotope": "33S", "quadrupole_coupling_size_MHz": 3.85, "highest_NQR_line_MHz": 1.94}, "S2": {"Vzz_1e21_V_per_m2": -2.6, "asymmetry": 0.46, "isotope": "33S", "quadrupole_coupling_size_MHz": 4.36, "highest_NQR_line_MHz": 2.25}}}, "ground_state": {"method": "r²SCAN", "program": "dft", "energy_above_hull_meV_per_atom": 23, "magnetic_order": "antiferromagnetic", "kind_of_order_is_decided_in_this_method": false}, "notes_on_the_results": {"notes": ["In 10²¹ V/m², Vzz comes out as +17.4 (asymmetry 0.08) at Pu. That isn't given as a value, since the f shell may be partly filled, and this calculation can't be relied on for which of its orbitals are filled.", "At Zr, S1 and S2, a coarser mesh of k-points may change the gradient by up to a quarter, or by 0.04 × 10²¹ V/m² where it is small.", "The remaining notes are on the crystal's structure and ground state.", "The magnetic order is undecided, since the lowest states are too close to rank with confidence."]}, "run_times": {"this_property": ["r²SCAN single point with electric field gradients, 2 runs (16 atoms, spin-polarised): 5.8 min (486 k-points) and 7.2 min (240 k-points) on 16 vCPUs."]}}